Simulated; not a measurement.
{"property": "how strain changes a hop's barrier", "host": "zinc-blende BAs", "formula": "BAs", "defect": "an interstitial Br", "symbol": "Br_i", "method": "Plane-wave PAW DFT, in a supercell of 256 sites with one k-point away from Γ, Gaussian smearing of 0.01 eV and no symmetry, at 0 K and without vibrations, dispersion or spin–orbit coupling. The starts are the lowest form and the highest saddle of the lowest path for long-range travel that a search with elastic bands had found in r²SCAN, without strain and with an older build. r²SCAN relaxed the atoms to 0.005 eV/Å without strain, and to 0.01 at each strain of the series. The saddle, to twice those forces, came from a minimum-mode search that tested its curvature and order once but not its ends, and was mostly followed by relaxations across that mode and our own Newton steps along it. HSE06 and PBEsol each moved the atoms again, without strain. Each method has its own lattice and elastic constants, and its cutoff's middle is 450 eV in r²SCAN, 390 eV in HSE06 and 390 eV in PBEsol. Each relaxed cell was searched for lower electronic states. A strained one starts from the unstrained structure and magnetic order, so another form may come lower under strain. Dipoles come from the stress less the perfect supercell's, averaged over the defect's own symmetry. Charged formation energies have Kumagai and Oba's correction, with r²SCAN's static permittivity and its slope in the strain. Their dipoles take the band edge's own slope, in place of the program's estimated offset. A barrier is a plain difference of energies.", "known_error": "This kind missed its check against measurements. The main methods missed five measured migration volumes, all small, by 93% of their mean size on average. Only one was in a host with a gap, germanium, where r²SCAN has the right sign but over twice the size. No saddle's anisotropy was checked. A migration volume can depend on the supercell's size, mostly in oxides and Ge. In r²SCAN a larger supercell changed 13 of 77 migration volumes by over 10% and 0.5 Å³, with a median of 19% among those. Ten of them were among the 32 in oxides, and two among the five in Ge.", "definitions": "Strain and stress are positive in tension. The conventional cell's a lies along x and its b in the plane of x and y, and tensors are listed as xx, yy, zz, yz, xz and xy. The elastic dipole is minus the formation energy's slope in the strain, with the atoms' chemical potentials fixed. The relaxation volume is that energy's slope in the pressure, where 1 Å³ is 6.24 meV/GPa. It's the crystal's change of volume at a fixed number of sites. An atom's listed neighbours are only its nearest, and may leave out bonds that are over about a tenth longer. A charged defect's values depend on where its electrons go, and have the Fermi level tied to the valence band's top unless they name the conduction band. Where a strain splits either edge, dipoles and slopes take its mean. The barrier is the saddle's energy over the lowest form's, which needn't lie beside it, and leaves out the defect's formation. The migration dipole is the saddle's less the mean over the lowest form's orientations, and a positive migration volume means that pressure raises the barrier. Under biaxial strain the crystal is a film on the named plane with a free face, and under uniaxial stress a bar along the named direction with free sides, both by linear elasticity. Slopes are for the printed orientation under each equivalent plane or direction. The series takes at each sign the one that lowers the energy most, as if the defect could turn, and does so for the form and the saddle separately, so it gives the easiest copy of this hop, which needn't be enough for long-range travel. The barrier's slopes hold only while a strain splits the lowest form's orientations by less than kT.", "notes": ["Another saddle on the path lay within 0.15 eV of this one, and could become the highest under strain.", "This charge needn't be the stable one at a given Fermi level."], "host_crystal": {"space_group": "F-43m", "a_b_c_Å": {"r²SCAN": [4.785, 4.785, 4.785], "HSE06": [4.771, 4.771, 4.771], "PBEsol": [4.768, 4.768, 4.768]}, "volume_per_atom_Å3": {"r²SCAN": 13.69, "HSE06": 13.58, "PBEsol": 13.55}, "bulk_modulus_GPa": {"r²SCAN": 140, "HSE06": 146, "PBEsol": 140}, "elastic_constants_in_r²SCAN_GPa": {"C11": 289, "C12": 66, "C44": 157}, "band_gap_eV": {"r²SCAN": 1.38, "HSE06": 1.82, "PBEsol": 1.08}, "gap_under_pressure_meV_per_GPa": {"r²SCAN": -7.0, "HSE06": -6.7, "PBEsol": -7.1}}, "lowest_form": {"charge": -1, "net_spin_μB": 0, "structure_in_r²SCAN": {"point_group_within_0.04_Å": "m", "in_words": "One Br lies between the sites, with 1 B at 1.89 Å and 1 As at 2.39 Å. One B has 1 Br at 1.89 Å and 3 As at 2.01 to 2.04 Å, and lies 0.80 Å from a site of B, which in the perfect crystal has 4 neighbours at a mean 2.07 Å. One As lies between the sites, with 3 B at 2.05 to 2.15 Å and 1 Br at 2.39 Å. A site of As, which in the perfect crystal has 4 neighbours at a mean 2.07 Å, is empty, with 3 B at 2.23 to 2.27 Å and 1 B at 2.87 Å from its middle. The host's other largest moves are As by 0.30 Å and As by 0.30 Å.", "nearest_atoms_Å": ["B 1.32 -1.20 1.32", "Br 0.07 -0.52 0.07", "As -1.06 1.26 -1.06", "As 2.17 0.41 2.17", "As -0.24 -2.12 2.27", "As 2.27 -2.12 -0.24", "B -1.68 1.83 0.82", "B 0.82 1.83 -1.68", "B -1.73 -0.68 -1.73"]}, "Bader_charges_and_volumes_in_r²SCAN": "Br -0.61 e and 20.1 Å³; B +0.42 e and 7.5 Å³; As -0.07 e and 15.6 Å³; the perfect host's As -0.21 e and 18.7 Å³; the perfect host's B +0.21 e and 8.7 Å³", "elastic_dipole_eV": {"r²SCAN": [23.6, 27.3, 23.6, -14.8, 14.1, -14.8], "HSE06": [23.5, 27.2, 23.5, -14.9, 14.0, -14.9], "PBEsol": [21.6, 25.7, 21.6, -12.4, 12.2, -12.4]}, "relaxation_volume_Å3": {"r²SCAN": 28.4, "HSE06": 27.2, "PBEsol": 26.2}, "relaxation_volume_with_the_Fermi_level_at_the_conduction_band_Å3": {"r²SCAN": 29.5, "HSE06": 28.3, "PBEsol": 27.3}}, "saddle": {"charge": -1, "net_spin_μB": 0, "structure_in_r²SCAN": {"point_group_within_0.04_Å": "mm2", "in_words": "One Br lies between the sites, with 2 B at 2.15 Å and 1 As at 2.17 Å. One As has 2 B at 1.96 Å and 1 Br at 2.17 Å, and lies 0.93 Å from a site of As, which in the perfect crystal has 4 neighbours at a mean 2.07 Å. The host's other largest moves are B by 0.55 Å, B by 0.55 Å, B by 0.33 Å and B by 0.33 Å.", "nearest_atoms_Å": ["Br 0.00 0.00 -1.09", "As 0.00 0.00 1.09", "B 1.33 -1.33 1.62", "B -1.33 1.33 1.62", "B 1.50 1.50 -1.37", "B -1.50 -1.50 -1.37"]}, "Bader_charges_and_volumes_in_r²SCAN": "Br -0.34 e and 18.1 Å³; As -0.33 e and 18.6 Å³", "elastic_dipole_eV": {"r²SCAN": [20.7, 20.7, 32.4, 0.0, 0.0, 10.5], "HSE06": [20.5, 20.5, 32.3, 0.0, 0.0, 10.3], "PBEsol": [19.4, 19.4, 30.1, 0.0, 0.0, 9.8]}, "relaxation_volume_Å3": {"r²SCAN": 28.1, "HSE06": 26.8, "PBEsol": 26.2}, "relaxation_volume_with_the_Fermi_level_at_the_conduction_band_Å3": {"r²SCAN": 29.2, "HSE06": 27.9, "PBEsol": 27.3}}, "hop": {"largest_moves_between_its_ends": "As by (1.4, 1.4, 0.0) Å and Br by (-0.8, -0.8, 0.0) Å", "barrier_eV": {"r²SCAN": 1.01, "HSE06": 1.09, "PBEsol": 0.94}, "migration_dipole_eV": {"r²SCAN": [-4.1, -4.1, 7.5, 0.0, 0.0, 10.5], "HSE06": [-4.3, -4.3, 7.5, 0.0, 0.0, 10.3], "PBEsol": [-3.6, -3.6, 7.1, 0.0, 0.0, 9.8]}, "migration_volume_Å3": {"r²SCAN": -0.3, "HSE06": -0.4, "PBEsol": 0.0}, "slopes_of_the_barrier": {"meV_per_%_of_biaxial_strain": {"(0 0 1)": {"r²SCAN": 117, "HSE06": 122, "PBEsol": 109}, "(0 1 0), (1 0 0)": {"r²SCAN": -53, "HSE06": -53, "PBEsol": -54}}, "meV_per_%_of_strain_under_uniaxial_stress": {"[1 1 0]": {"r²SCAN": -49, "HSE06": -45, "PBEsol": -47}, "[1 -1 0]": {"r²SCAN": 165, "HSE06": 164, "PBEsol": 154}, "[1 0 -1], [0 1 1], [0 1 -1], [1 0 1]": {"r²SCAN": -26, "HSE06": -26, "PBEsol": -26}}}, "classical_rates_with_an_assumed_prefactor_of_1e13_per_s": {"at_400_°C": {"log10_of_hops_per_s": {"r²SCAN": 5.4, "HSE06": 4.8, "PBEsol": 5.9}, "factor_at_1_GPa_of_pressure": {"r²SCAN": 1.0, "HSE06": 1.0, "PBEsol": 1.0}, "range_of_the_methods_in_decades": 1.1}}}, "agreement_of_the_methods": "Each of the defect's volumes and slopes has 3 methods. Of the 9 that aren't close to zero, they agree on every sign, and their range is a median 7% of the largest size.", "series_in_r²SCAN": {"hydrostatic_pressure": {"volume_change_%": [-1.5, 0.0, 1.5], "pressure_GPa": [2.18, 0.0, -2.04], "lowest_form": {"mean_distance_from_Br_to_its_1_nearest_B_Å": [1.887, 1.89, 1.893]}, "saddle": {"mean_distance_from_Br_to_its_2_nearest_B_Å": [2.138, 2.147, 2.157]}, "barrier_eV": [1.006, 1.009, 1.014]}, "biaxial_strain_on_(0 0 1)_unless_another_is_named": {"strain_%": [-2.0, -1.0, 0.0, 1.0, 2.0], "stress_GPa": [-7.02, -3.38, 0.0, 3.12, 6.01], "volume_change_per_unit_strain": 1.54, "lowest_form": {"plane": ["(0 1 0)", "(0 1 0)", null, "(0 0 1)", "(0 0 1)"], "mean_distance_from_Br_to_its_1_nearest_B_Å": [1.887, 1.889, 1.89, 1.895, 1.899]}, "saddle": {"plane": ["(0 0 1)", "(0 0 1)", null, "(0 1 0)", "(0 1 0)"], "mean_distance_from_Br_to_its_2_nearest_B_Å": [2.129, 2.138, 2.147, 2.158, 2.168]}, "barrier_eV": [0.852, 0.93, 1.009, 0.98, 0.961]}, "uniaxial_stress_along_[1 1 0]_unless_another_is_named": {"strain_%": [-1.0, 0.0, 1.0], "stress_GPa": [-3.29, 0.0, 3.1], "volume_change_per_unit_strain": 0.76, "lowest_form": {"direction": ["[1 0 -1]", null, "[1 -1 0]"], "mean_distance_from_Br_to_its_1_nearest_B_Å": [1.89, 1.89, 1.889]}, "saddle": {"direction": ["[1 -1 0]", null, "[1 1 0]"], "mean_distance_from_Br_to_its_2_nearest_B_Å": [2.148, 2.147, 2.158]}, "barrier_eV": [1.008, 1.009, 1.119]}}, "run_times": ["r²SCAN relaxation and search for lower states of the perfect supercell, in the DFT code (256 atoms): 276 s on 16 vCPUs (AMD EPYC).", "r²SCAN relaxation and search for lower states, in the DFT code (257 atoms): 453 s on 16 vCPUs (AMD EPYC 9755).", "r²SCAN relaxations and searches for lower states under strain of the perfect supercell, in the DFT code, 6 runs (256 atoms): 374 to 2,230 s each on 16 vCPUs (AMD EPYC, Intel Xeon).", "r²SCAN relaxations and searches for lower states under strain, in the DFT code (257 atoms): 2,692 s on 16 vCPUs (Intel Xeon 6975P-C).", "r²SCAN saddle search and search for lower states, in the DFT code (257 atoms): 2,130 s on 16 vCPUs (AMD EPYC 9755).", "r²SCAN saddle searches and searches for lower states under strain, in the DFT code (257 atoms): 3,678 s on 16 vCPUs (Intel Xeon 6975P-C).", "HSE06 relaxation and search for lower states of the perfect supercell, in the DFT code (256 atoms): 41 s on one H200.", "HSE06 relaxation and search for lower states, in the DFT code (257 atoms): 57 s on one H100.", "HSE06 saddle search and search for lower states, in the DFT code (257 atoms): 46 s on one H100.", "PBEsol relaxation and search for lower states of the perfect supercell, in the DFT code (256 atoms): 328 s on 16 vCPUs (AMD EPYC 9755).", "PBEsol relaxation and search for lower states, in the DFT code (257 atoms): 541 s on 16 vCPUs (Intel Xeon Platinum 8259CL).", "PBEsol saddle search and search for lower states, in the DFT code (257 atoms): 219 s on 16 vCPUs (Intel Xeon 6975P-C)."]}